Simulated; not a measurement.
{"formula": "Y2Pt4InSi3", "space_group": "P-4m2", "property": "plasma frequency and Fermi velocity", "method": {"name": "r²SCAN", "program": "The DFT code and BoltzTraP2 26.3.1", "known_error": "In our tests on 28 metals, its plasma frequencies missed the measured ones by 13% in the median and were mostly too high, most of all in the magnets Fe and FeSn, at 1.7 and 2.6 times the measured."}, "notes": ["BoltzTraP2 interpolated the bands from 1768 irreducible k-points. The sums over the Fermi surface are at 300 K, without spin–orbit coupling. The plasma frequency is Drude's, unscreened. All electrons are taken to have one mean free path λ, which isn't calculated. Correlations that make electrons heavier are left out."], "structure": {"cell": {"a": 4.154, "c": 10.53}, "sites": [["Y", "2g", 0, 0.5, 0.2398], ["Pt", "1a", 0, 0, 0], ["Pt", "1b", 0.5, 0.5, 0], ["Pt", "2g", 0, 0.5, 0.6532], ["In", "1c", 0.5, 0.5, 0.5], ["Si", "1d", 0, 0, 0.5], ["Si", "2g", 0, 0.5, 0.874]], "relaxed_in": "r²SCAN", "starting_structure": "a calculated one from the Alexandria database"}, "values": {"plasma_frequency_eV": 4.95, "rms_fermi_velocity_1e5_m_per_s": 5.91, "resistivity_times_mean_free_path_1e-16_ohm_m2": 12.2, "lowest_plasma_frequency_eV": 4.42, "highest_plasma_frequency_eV": 5.19, "resistivity_times_mean_free_path_along_best_axis_1e-16_ohm_m2": 11.0, "resistivity_times_mean_free_path_along_worst_axis_1e-16_ohm_m2": 15.8}, "ground_state": {"method": "r²SCAN", "program": "dft", "energy_above_hull_meV_per_atom": 66, "magnetic_order": "none"}, "notes_on_the_results": {"notes": ["The plasma frequency is 5.19 eV in the ab plane and 4.42 along c, with a root mean square of 4.95. On their own k-mesh, these sums have 0.49 states per eV and atom at the Fermi level.", "The resistivity times λ is 11.0 × 10⁻¹⁶ Ω m² in the ab plane and 15.8 along c, with a harmonic mean of 12.2."]}, "run_times": {"this_property": ["r²SCAN single point with band energies (10 atoms, 256 k-points, bands at 50 k-points): 16 s on 4 vCPUs (AMD EPYC).", "r²SCAN single point with band energies, 9 runs (10 atoms, 256 k-points): from 15 s (bands at 276 k-points) to 29 s (bands at 126 k-points) on 16 vCPUs, summing to 3.4 min.", "BoltzTraP2, band interpolation and Boltzmann transport, 5 runs (10 atoms, 6 bands): from 5 s (50 irreducible k-points) to 30 s (1,768 irreducible k-points) on 4 vCPUs, summing to 72 s.", "Together these used 60 vCPU-minutes."]}}